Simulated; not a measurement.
{"formula": "Sr3CaCu4O8", "space_group": "Pmmm", "property": "band gap and magnetic moments under pressure", "method": {"name": "r²SCAN, from cells of slightly less and more volume with the shape and atoms relaxed, at 0 K", "program": "dft", "known_error": "In our tests of r²SCAN on nine mostly stiff crystals without moments, the gap's dE/d ln V was on average 1.0 eV from the measured one and its dE/dP 7 meV per GPa, though a soft crystal's error per GPa can be many times that, and those tests say nothing of a magnet's slopes."}, "notes": ["The remaining notes are on the crystal's structure and ground state.", "r²SCAN can choose the wrong magnetic order, or give one to a crystal that really has none."], "caution": "Some of these results are doubtful; see the notes after them.", "structure": {"cell": {"a": 3.372, "b": 3.901, "c": 15.558}, "sites": [["Sr", "1a", 0, 0, 0], ["Sr", "2q", 0, 0, 0.2527], ["Ca", "1c", 0, 0, 0.5], ["Cu", "2t", 0.5, 0.5, 0.1262], ["Cu", "2t", 0.5, 0.5, 0.3777], ["O", "1f", 0.5, 0.5, 0], ["O", "1h", 0.5, 0.5, 0.5], ["O", "2s", 0.5, 0, 0.1266], ["O", "2s", 0.5, 0, 0.3818], ["O", "2t", 0.5, 0.5, 0.2524]], "relaxed_in": "r²SCAN", "starting_structure": "a calculated one from the Materials Project"}, "values": {"gap_slope_with_pressure_meV_per_GPa": 0.1, "gap_slope_with_log_volume_eV": -0.01, "least_direct_gap_slope_with_log_volume_eV": null, "log_moment_slope_with_log_volume": 0.19, "hydrostatic_bulk_modulus_GPa": 120}, "ground_state": {"method": "r²SCAN", "program": "dft", "energy_above_hull_meV_per_atom": 17, "band_gap_eV": 0.12, "magnetic_order": "antiferromagnetic"}, "notes_on_the_results": {"notes": ["With 1% less and more volume (steps of 0.01 in ln V), and the shape and atoms relaxed, in the same magnetic order, the pressure changes by +1.22 and −1.17 GPa, which is a bulk modulus of 120 GPa. Each 1% of volume changes a by 0.54%, b by 0.23% and c by 0.23%.", "The r²SCAN gap changes by 0 meV when squeezed and by 0 meV when stretched, so dE/d ln V is −0.01 eV and dE/dP is 0.1 meV per GPa.", "The least direct gap is given no slope, since the cell folds the bands of a smaller one.", "The integral of the spin density's size, which is 0.16 μB per atom, changes by −0.19% when squeezed and by +0.19% when stretched, so d ln m/d ln V is 0.19.", "A slope of under 1 eV in the volume is within the method's error, so even its sign is unsure.", "The remaining notes are on the crystal's structure and ground state.", "Without a U, the gap in r²SCAN of a compound with moments on an open d shell can be several times too narrow."]}, "run_times": {"this_property": ["r²SCAN relaxation in a fixed cell, 6 runs (32 atoms, 96 k-points, spin-polarised): from 24 s (2 steps) to 43 s (4 steps) on 16 vCPUs (AMD EPYC), summing to 3.0 min.", "r²SCAN single point with band energies, 3 runs (32 atoms, 96 k-points, bands at 80 k-points, spin-polarised): 55 to 64 s each on 16 vCPUs (AMD EPYC), summing to 3.0 min.", "Together these used 97 vCPU-minutes."]}}